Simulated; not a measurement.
{"material": "I-42m Zr₃GeO₈(001) on Fm-3m ZrN(100)", "what": "A dielectric film's permittivity, and the inverse capacitance of its ideal interface, calculated in r²SCAN+rVV10", "check_against_measurements": "The interface capacitance from this method failed its check against measurements, so it is only an ideal, abrupt interface's and shouldn't be taken for a real device's. On six measured capacitors it did worse than guessing, being about 60 m²/F too low for two of amorphous Al₂O₃, for which sapphire stood in, and from 7 too low to 9 too high for the others. The permittivities were far better than guessing, but also missed the bars that were set beforehand: the static one through a few crystals with soft modes, and the electronic one narrowly.", "cell": {"method": "Both lattices are from r²SCAN+rVV10 in VASP, and the electrode is strained to fit the film. This is the pair's smallest fit, whose faces needn't be those that would grow. The learned potential PET-MAD, with D3's dispersion, relaxed 32 placings and chose the endings and how the two lie. r²SCAN+rVV10 in our DFT code then relaxed the stack to 0.01 eV/Å, within any symmetry that it nearly had, and with the electrode's last 3 Å held where that potential left it. The DFT runs have no spin. It wasn't searched for unstable modes, and nothing tests whether the two would react.", "film": {"bulk_lattice_lengths_A": [5.009, 5.009, 10.454], "atoms": 120, "thickness_between_outer_atoms_A": 25.8, "plane_at_the_interface_before_relaxing": "4 O"}, "electrode": {"bulk_lattice_lengths_A": [4.58, 4.58, 4.58], "atoms": 50, "thickness_between_outer_atoms_A": 9.6, "plane_at_the_interface_before_relaxing": "5 Zr and 5 N", "strain_in_the_plane": "−2.2% and −2.2%"}, "shortest_distance_across": "2.24 Å, from the electrode's Zr to the film's O"}, "with_frozen_ions": {"method": "r²SCAN+rVV10, with electrons and then holes drawn in by a charged sheet over the film. The ions are frozen.", "program": "our DFT code", "no_value": "The gate changed the filling of the film's own levels by more than our limit, which is 2% of the added carriers, with both electrons and holes. That says nothing of a real stack's leakage, since this functional's gaps are too narrow and the levels may belong to the film's cut faces."}, "bulk_crystal": {"method": "The dielectric response of the film's bulk crystal in r²SCAN+rVV10, along the film's normal, at 0 K and in a fixed cell", "program": "our DFT code", "known_error": "Against measurements, the electronic value was 5% too high on average (41 crystals). The static one was a median of 5% off (43), but up to 60% too high where a mode is soft, and over three times too high in rutile.", "pressure_at_this_lattice_GPa": -0.3, "static_permittivity": 15.7, "electronic_permittivity": 4.56}, "structure": {"about": "As relaxed above. The first 120 atoms are the film's.", "cell_in_the_plane_A": [[5.009, 5.009], [-5.009, 5.009]], "symbols": "O O Zr Zr O O O O Zr Ge O O O O Zr Zr O O O O Zr Ge O O O O Zr Zr O O O O Zr Ge O O O O Zr Zr O O O O Zr Ge O O O O Zr Zr O O O O Zr Ge O O O O Zr Zr O O O O Zr Ge O O O O Zr Zr O O O O Zr Ge O O O O Zr Zr O O O O Zr Ge O O O O Zr Zr O O O O Zr Ge O O O O Zr Zr O O O O Zr Ge O O Zr N Zr N Zr N Zr N Zr N Zr N Zr N Zr N Zr N Zr N Zr N Zr N Zr N Zr N Zr N Zr N Zr N Zr N Zr N Zr N Zr N Zr N Zr N Zr N Zr N", "positions_A": "3.84 3.40 43.01; 1.14 1.59 43.01; 2.67 4.72 42.08; 0.27 7.33 42.08; 0.96 3.99 41.20; -0.99 6.01 41.20; 3.52 3.61 40.31; -3.55 6.39 40.31; -0.01 -0.01 39.46; 2.49 2.50 39.40; -1.42 6.43 38.51; 1.39 3.56 38.51; 0.96 0.98 37.76; 4.01 4.01 37.76; -0.01 2.50 36.82; -2.53 5.00 36.82; -1.54 6.52 35.88; 1.51 3.48 35.88; 1.05 1.06 35.13; 3.93 3.93 35.13; 2.49 2.50 34.21; -0.01 -0.01 34.20; 1.05 3.93 33.28; -1.08 6.07 33.28; 3.47 3.48 32.54; 1.51 1.51 32.54; -2.52 5.00 31.59; -0.01 2.50 31.59; 0.97 4.02 30.65; -1.00 5.98 30.65; 3.56 3.56 29.91; 1.42 1.43 29.91; -0.02 -0.01 28.97; 2.49 2.50 28.98; -1.45 6.44 28.05; 1.42 3.56 28.05; 0.97 0.98 27.31; 4.02 4.02 27.30; -0.01 2.50 26.37; -2.52 5.00 26.37; -1.55 6.53 25.44; 1.51 3.47 25.42; 1.05 1.06 24.67; 3.91 3.93 24.64; 2.48 2.48 23.73; -0.01 -0.01 23.74; 1.05 3.93 22.84; -1.07 6.10 22.88; 3.44 3.45 21.99; -3.53 6.50 22.05; -2.61 4.99 21.03; -0.08 2.42 21.13; 1.07 3.83 20.23; -1.01 6.00 20.29; -1.49 8.47 18.74; -3.50 6.19 19.30; -0.13 9.93 18.40; -2.56 7.11 17.96; -1.24 5.81 17.54; 1.18 4.70 17.20; -1.62 3.85 43.01; 1.59 6.15 43.01; -2.70 5.28 42.08; -0.30 2.67 42.08; -4.01 4.03 41.20; -1.02 0.96 41.20; -1.41 3.53 40.31; 1.38 6.47 40.31; -0.01 5.00 39.46; -2.52 2.50 39.40; -1.45 1.40 38.51; 1.42 8.60 38.51; 0.98 5.98 37.76; -1.00 4.02 37.76; -0.02 7.49 36.82; 2.50 5.00 36.82; -1.54 1.52 35.88; -3.50 3.47 35.88; 1.05 6.07 35.14; -1.08 3.93 35.14; -2.52 2.50 34.21; -0.01 5.00 34.20; -3.96 3.93 33.27; -1.08 1.06 33.27; -1.54 3.48 32.54; 1.51 6.52 32.54; 2.49 5.00 31.59; -0.01 7.51 31.59; 0.97 9.03 30.64; 4.01 5.98 30.64; -1.45 3.56 29.91; 1.42 6.44 29.92; -0.01 5.00 28.98; -2.52 2.49 28.98; 3.56 6.44 28.05; 1.42 8.57 28.05; 0.97 5.99 27.33; -1.00 4.02 27.32; -0.02 7.49 26.37; 2.48 5.00 26.36; -1.53 1.51 25.41; -3.51 3.49 25.41; 1.06 6.07 24.72; -1.08 3.94 24.69; -2.51 2.52 23.76; -0.01 5.01 23.77; 1.04 8.93 22.80; 3.93 6.06 22.80; -1.56 3.47 22.06; 1.51 6.49 22.16; 2.45 5.00 21.17; 0.01 7.46 21.20; 0.87 8.94 20.14; 4.00 5.86 20.16; -1.50 3.55 19.45; 1.45 6.40 19.53; 0.07 4.94 18.75; 2.41 7.51 18.51; -1.41 1.61 17.57; 1.22 8.42 17.57; -3.28 6.26 6.22; -2.27 4.25 6.00; -2.28 4.25 8.43; 0.73 8.26 8.40; -3.28 6.25 10.72; -2.27 4.25 10.72; -2.25 4.24 13.02; -3.28 6.25 13.02; -3.26 6.28 15.27; -2.23 4.25 15.26; -0.27 5.26 6.22; 0.73 3.25 6.00; 0.73 3.25 8.43; -1.27 2.25 8.40; -0.27 5.26 10.67; 0.73 3.25 10.72; 0.72 3.26 13.00; -0.27 5.25 13.07; -0.27 5.26 15.59; 0.67 3.21 15.17; 0.73 8.26 6.22; 1.73 6.26 6.00; 1.73 6.26 8.43; -0.27 5.25 8.40; 0.73 8.26 10.71; 1.73 6.25 10.72; 1.72 6.25 13.01; 0.74 8.26 13.06; 0.76 8.27 15.36; 1.72 6.29 15.19; -1.27 2.25 6.22; 4.74 5.26 6.00; 4.74 5.25 8.43; 2.73 4.25 8.40; -1.27 2.24 10.71; 4.73 5.25 10.74; 4.74 5.24 13.08; -1.28 2.24 13.05; -1.24 2.19 15.36; 4.73 5.19 15.57; 2.73 4.25 6.22; -1.27 7.26 6.00; -1.27 7.26 8.43; -3.28 6.26 8.40; 2.73 4.25 10.70; -1.27 7.26 10.72; -1.27 7.25 13.03; 2.73 4.25 13.10; 2.63 4.26 15.43; -1.23 7.28 15.24"}, "notes_on_the_results": {"warnings": ["At the interface, 1 O of the film's atoms lost at least half of their bonds within it."]}, "run_times": ["structure search with the learned potential PET-MAD and D3 (170 atoms): 311 s on 16 vCPUs (Intel Xeon).", "r²SCAN+rVV10 relaxation of the stack in our DFT code (170 atoms): 934 s on 32 vCPUs (AMD EPYC).", "r²SCAN+rVV10 gating of the stack with frozen ions in our DFT code, 2 runs (170 atoms): 601 to 673 s each on 32 vCPUs (AMD EPYC).", "r²SCAN+rVV10 dielectric response of the bulk crystal in our DFT code (12 atoms): 71 s on 16 vCPUs (AMD EPYC)."]}